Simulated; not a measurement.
{"formula": "TiFe2Pt", "space_group": "P4/mmm", "property": "magnetic moments under pressure", "method": {"name": "r²SCAN, from cells of slightly less and more volume with the shape and atoms relaxed, at 0 K", "program": "dft", "known_error": "In our tests of r²SCAN on three strongly magnetic metals, the net moment's fall with pressure was within 12% of the measured one in two of them, but three times too small in YFe₂, and in 29 crystals whose d ln m/d ln V was 1 or more, another meta-GGA found no magnetic order in half, and typically differed by a factor of two in the rest."}, "notes": ["The values leave out spin–orbit coupling.", "The remaining notes are on the crystal's structure and ground state.", "r²SCAN puts the magnetic metals Cr, Fe and Co too low in energy beside many of their compounds, so one that has been made can seem unstable, most of all where that element is among its competing phases.", "r²SCAN can give a metal moments that are too large, or that the real one lacks, and can choose the wrong order."], "structure": {"cell": {"a": 3.794, "c": 3.767}, "sites": [["Ti", "1a", 0, 0, 0], ["Fe", "2e", 0, 0.5, 0.5], ["Pt", "1c", 0.5, 0.5, 0]], "relaxed_in": "r²SCAN", "starting_structure": "a calculated one from the Alexandria database"}, "values": {"log_moment_slope_with_log_volume": 1.02, "hydrostatic_bulk_modulus_GPa": 183}, "ground_state": {"method": "r²SCAN", "program": "dft", "energy_above_hull_meV_per_atom": 80, "magnetic_order": "ferrimagnetic"}, "notes_on_the_results": {"notes": ["With 2% less and more volume (steps of 0.02 in ln V), and the shape and atoms relaxed, in the same magnetic order, the pressure changes by +3.83 and −3.49 GPa, which is a bulk modulus of 183 GPa. Each 1% of volume changes a by 0.38% and c by 0.25%.", "The integral of the spin density's size, which is 1.72 μB per atom, changes by −2.03% when squeezed and by +2.04% when stretched, so d ln m/d ln V is 1.02. The net moment changes by −0.005 and +0.005 μB per formula unit."]}, "run_times": {"this_property": ["r²SCAN relaxation in a fixed cell, 7 runs (4 atoms, 3,920 k-points, spin-polarised, 1 step): 11 to 15 s each on 16 vCPUs (AMD EPYC), summing to 88 s."]}}